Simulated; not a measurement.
{"formula": "NaEuAlH6", "space_group": "F-43m", "property": "magnetocrystalline anisotropy and orbital moments", "method": {"name": "r²SCAN with spin–orbit coupling, by second variation with a local stand-in for r²SCAN's exchange–correlation kernel in the spins' response", "program": "dft", "known_error": "We haven't tested its orbital moments against measurements."}, "notes": ["The crystal and its order are cubic, so to second order in the coupling no direction is favoured. The fourth-order constant that is left isn't calculated.", "Orbital moments are means over a site's atoms, within atomic spheres, in second variation, and positive where parallel to the atom's spin.", "The finest k-mesh has 216 points, with 64 empty bands and a smearing of 0.05 eV.", "The remaining notes are on the crystal's structure and ground state.", "r²SCAN can make the volume of a compound of divalent Eu 5% too small.", "r²SCAN puts europium's filled 4f states too high, so the real gap may be much wider than r²SCAN's.", "r²SCAN can choose the wrong magnetic order, or give one to a crystal that really has none."], "caution": "The crystal's structure or ground state is in some doubt; see the notes after the results.", "values": {"anisotropy_constant_MJ_per_m3": null, "spin_magnetisation_T": 0.84, "orbital_moments_μB": {"spins along a": {"Eu": -0.028}}}, "structure": {"cell": {"a": 7.289}, "sites": [["Na", "4a", 0, 0, 0], ["Eu", "4b", 0.5, 0.5, 0.5], ["Al", "4c", 0.25, 0.25, 0.25], ["H", "24g", 0.0125, 0.25, 0.25]], "relaxed_in": "r²SCAN", "starting_structure": "a calculated one, made by putting other elements into a structure from the Materials Project or the Crystallography Open Database and relaxing it with the learned potential PET-OMat"}, "ground_state": {"method": "r²SCAN", "program": "dft", "energy_above_hull_meV_per_atom": 10, "magnetic_order": "ferromagnetic"}, "notes_on_the_results": {"notes": ["Spin–orbit coupling is added to the collinear state by second variation. In r²SCAN the spin moments within atomic spheres are Eu 6.76 μB. Without spin–orbit coupling, and on a rough k-mesh, the gap is about 0.5 eV.", "The remaining notes are on the crystal's structure and ground state.", "The gap depends on the magnetic order: on the k-points of the final runs in r²SCAN, an order with opposed spins at +7.3 meV per Eu has a gap about 0.3 eV wider than the given order's."]}, "run_times": {"this_property": ["r²SCAN single point with force-theorem magnetic anisotropy (9 atoms, 6×6×6 k-mesh, spin-polarised): 20 s on 4 vCPUs (Intel Xeon)."]}}